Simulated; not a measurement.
{"material": "amorphous SiO₂/largely crystalline HfO₂ with an oxide layer of 50% Ba and 50% Th", "family": "dipole layers between amorphous silica and largely crystalline hafnia", "design": {"dopant": "Ba", "codopant": "Th", "share": 50}, "added_cations_1e14_per_cm2": {"Ba": 3.63, "Th": 3.63}, "method": "Learned potentials made this structure. NEP89 quenched the two films, and PET-MAD relaxed them, and then, with every mass set to 25 u, melted the middle of the stack at 5000 K, held it at 3200 K for 4.5 ps, cooled it to 1400 K in 9 ps and then to 100 K, and relaxed it. r²SCAN at 500 eV (PAW, Γ point, dipole correction) then relaxed it for up to 12 steps, towards 0.12 eV/Å. Atoms tagged 0 stayed where the potentials put them, and those tagged 2 moved as one body. The undoped stacks' and crystalline oxides' values were calculated beforehand in the DFT code, with the same PAW files. A threshold shift is the vacuum step of a blank, which is the same stack with a layer of HfO₂, less this stack's.", "check_against_measurements": "This method missed its check: for six elements, differences between mean shifts were 0.32 V off, where 0.25 was allowed and predicting no change gives 0.44. That supports a large change's direction, and not its size. The other quantities are unchecked. No measured shift was compared for Ba. No measured shift was compared for Th.", "limits": "There is no silicon channel, gate metal or fixed charge, and the layer was put at the interface by hand. The potentials have no explicit long-range electrostatics. PET-MAD's energies favour large dipoles more than r²SCAN's do, so it probably exaggerates differences between layers. The slab's free faces can set its gap. The melt's height is fixed by an assumed volume for each oxide, which the added thickness mostly repeats.", "note": "This is one small glass. Its step scatters from glass to glass by 0.6 to 1.2 V, depending on the layer, so only the mean of many is a prediction. A state's shares are as the DFT code divides it among the atoms, and another division would give other shares.", "zero_of_the_shifts": "The blank only adds HfO₂ to HfO₂, which should shift nothing, yet its vacuum step lies 0.26 ± 0.05 V from that of the stack with no layer, for an unknown cause. So the zero of these shifts is unsure by about that much, and those from the blank were mostly more negative than the measured ones.", "threshold_shift_of_all_cells_V": {"mean": -1.018, "standard_error": 0.074, "cells": 128, "mean_from_the_stack_with_no_layer": -0.753}, "r2SCAN": {"vacuum_step_hafnia_less_silica_eV": -0.062, "slab_gap_eV": 4.082, "highest_filled_state_shares": {"Si": 0.04, "O": 0.94, "Hf": 0.0, "Th": 0.0, "Ba": 0.02}, "lowest_empty_state_shares": {"Si": 0.19, "O": 0.67, "Hf": 0.03, "Th": 0.03, "Ba": 0.08}, "threshold_shift_V": -1.33, "largest_force_left_eV_per_angstrom": 0.078, "dopants": {"Ba": {"effective_coordination_number": 5.6, "oxygen_bond_angstrom": 2.731, "share_of_its_oxygens_on_Si": 0.78, "share_of_its_oxygens_on_Hf": 0.3}, "Th": {"effective_coordination_number": 5.88, "oxygen_bond_angstrom": 2.342, "share_of_its_oxygens_on_Si": 0.24, "share_of_its_oxygens_on_Hf": 0.76}}, "Si_O_Si_bridges": 42, "oxygens_on_one_Si": 13, "O_O_bonds": 0}, "structure_from_the_learned_potentials": {"cell_angstrom": [10.5, 10.5, 30.0], "elements": "Si O O O O O O O O O Si Si O Si O O O O O Si O O Si Si Si O O Si O O O O O Si Si Si Si O O O Si O Si O O Si O Si O O O O O O O Si Si O O Si O Si Si O O Si O O O O O Si Hf Hf O Hf Hf O O O Hf O Hf O O O O O O O O O O O Hf Hf O O O O O O O O O O O Hf O O O Hf O Hf Hf O Hf O O Hf O Hf Hf O O Hf O O Hf O O Hf Hf O Hf O O O Hf O Hf O O Hf O O Th Th O O O O Th O O O Ba Ba O Ba Th O Ba O", "tags": "01001000000011111010000110011010001111010101011010101011001001100001111011121212221222222221112211222112122112121211121212221112211121211112122111111111111111111111", "positions_angstrom": [[1.001, 0.464, 6.446], [0.575, 9.21, 10.188], [0.733, 9.462, 5.82], [10.414, 1.648, 6.105], [2.761, 1.644, 10.908], [9.079, 9.995, 8.784], [3.467, 5.588, 7.659], [7.79, 6.24, 5.458], [2.524, 7.428, 5.833], [0.857, 7.606, 7.771], [3.625, 1.691, 6.91], [9.263, 5.832, 6.041], [7.764, 2.443, 10.469], [3.397, 0.428, 11.808], [1.414, 4.751, 14.372], [5.56, 6.302, 14.485], [8.118, 4.726, 10.074], [1.061, 4.887, 8.008], [1.486, 7.393, 11.876], [0.24, 6.236, 8.401], [2.949, 3.075, 7.397], [9.174, 3.035, 8.138], [0.988, 7.881, 6.169], [6.562, 6.649, 15.673], [3.658, 3.003, 10.767], [4.939, 6.402, 5.51], [7.831, 2.153, 6.08], [10.261, 10.277, 13.94], [0.266, 6.269, 9.999], [4.55, 7.909, 7.59], [4.991, 2.338, 10.064], [6.599, 3.22, 8.138], [0.977, 0.293, 8.052], [2.572, 4.368, 8.271], [0.026, 1.99, 11.979], [10.496, 0.017, 9.37], [0.579, 6.031, 11.6], [7.547, 9.101, 10.622], [10.41, 6.859, 5.448], [2.32, 9.718, 11.911], [3.802, 6.824, 6.625], [1.354, 2.447, 12.821], [9.294, 2.764, 6.514], [8.148, 6.637, 15.075], [5.089, 1.95, 6.242], [8.17, 3.732, 11.445], [2.999, 4.111, 9.778], [7.906, 3.385, 9.115], [0.052, 1.224, 10.506], [3.947, 0.714, 8.143], [7.431, 4.3, 12.721], [9.305, 6.053, 7.665], [9.232, 10.049, 15.116], [6.349, 5.993, 7.62], [1.586, 4.837, 11.913], [2.238, 3.838, 13.153], [7.565, 9.588, 9.114], [6.233, 4.165, 5.683], [9.707, 3.39, 11.891], [6.339, 5.727, 6.013], [6.504, 0.295, 8.888], [5.051, 0.814, 9.411], [0.926, 8.91, 11.748], [2.498, 0.951, 5.998], [7.126, 8.416, 8.095], [6.422, 2.822, 6.551], [9.533, 4.225, 5.789], [6.521, 8.108, 16.361], [5.483, 7.147, 9.845], [9.748, 6.099, 12.476], [4.494, 10.344, 10.659], [5.906, 7.376, 8.325], [1.616, 3.093, 20.324], [8.898, 3.078, 20.415], [6.896, 6.916, 20.123], [8.78, 7.026, 24.123], [5.312, 8.282, 20.453], [1.776, 8.28, 22.538], [3.554, 9.462, 20.886], [1.779, 0.306, 22.733], [3.529, 9.692, 23.022], [5.278, 8.28, 22.54], [7.118, 5.359, 18.79], [0.032, 5.876, 24.546], [3.529, 3.069, 24.493], [8.779, 5.554, 22.737], [0.029, 8.316, 24.495], [5.277, 3.03, 22.537], [7.025, 3.068, 24.493], [7.028, 8.318, 24.498], [3.53, 0.629, 24.547], [7.987, 0.621, 17.38], [0.111, 4.544, 16.692], [3.239, 2.258, 16.895], [3.529, 4.441, 23.022], [0.029, 9.691, 23.025], [0.019, 4.214, 20.983], [8.666, 9.205, 18.883], [0.03, 3.068, 24.491], [7.028, 0.629, 24.552], [1.779, 3.031, 22.537], [1.884, 9.685, 18.744], [7.024, 4.079, 20.778], [3.53, 5.878, 24.549], [3.504, 10.243, 16.17], [8.778, 8.28, 22.54], [5.281, 0.305, 22.733], [0.216, 6.09, 18.136], [5.691, 1.629, 19.182], [5.278, 5.555, 22.734], [3.316, 5.348, 16.835], [7.028, 9.691, 23.027], [8.467, 3.855, 18.57], [1.78, 7.026, 24.12], [5.094, 3.091, 20.382], [10.235, 9.092, 12.785], [7.165, 0.169, 19.185], [8.778, 0.304, 22.738], [0.103, 7.332, 16.561], [5.28, 1.776, 24.121], [1.709, 4.369, 18.72], [8.779, 1.776, 24.122], [5.278, 7.026, 24.123], [7.027, 5.879, 24.547], [7.056, 9.424, 20.938], [3.382, 5.512, 18.904], [3.413, 4.344, 20.817], [0.03, 0.629, 24.547], [1.78, 1.778, 24.12], [8.159, 1.331, 20.357], [0.023, 9.292, 20.936], [1.773, 8.389, 20.213], [7.027, 4.442, 23.022], [3.27, 1.945, 20.085], [0.03, 4.442, 23.021], [5.46, 9.446, 18.815], [0.083, 2.215, 19.331], [5.196, 4.529, 18.943], [8.919, 8.0, 20.408], [1.782, 5.556, 22.73], [2.652, 1.104, 15.059], [3.525, 8.319, 24.492], [8.778, 3.03, 22.538], [2.103, 3.854, 16.284], [2.007, 7.04, 18.452], [6.546, 5.504, 16.852], [9.496, 2.24, 17.073], [9.542, 4.954, 14.522], [3.735, 3.69, 12.23], [8.451, 3.299, 15.384], [1.285, 10.233, 14.472], [3.815, 7.011, 20.135], [8.665, 8.61, 16.708], [9.789, 1.061, 13.064], [0.902, 2.059, 15.884], [3.838, 0.788, 13.29], [2.646, 7.855, 15.902], [5.711, 3.705, 14.661], [0.111, 6.928, 20.078], [3.197, 7.994, 9.849], [3.657, 0.417, 18.401], [3.104, 3.167, 14.524], [7.163, 7.173, 11.964], [8.738, 6.615, 18.359]]}, "structure_after_r2SCAN": {"cell_angstrom": [10.5, 10.5, 30.0], "elements": "Si O O O O O O O O O Si Si O Si O O O O O Si O O Si Si Si O O Si O O O O O Si Si Si Si O O O Si O Si O O Si O Si O O O O O O O Si Si O O Si O Si Si O O Si O O O O O Si Hf Hf O Hf Hf O O O Hf O Hf O O O O O O O O O O O Hf Hf O O O O O O O O O O O Hf O O O Hf O Hf Hf O Hf O O Hf O Hf Hf O O Hf O O Hf O O Hf Hf O Hf O O O Hf O Hf O O Hf O O Th Th O O O O Th O O O Ba Ba O Ba Th O Ba O", "tags": "01001000000011111010000110011010001111010101011010101011001001100001111011121212221222222221112211222112122112121211121212221112211121211112122111111111111111111111", "positions_angstrom": [[1.001, 0.464, 6.446], [0.583, 9.18, 10.132], [0.733, 9.462, 5.82], [10.414, 1.648, 6.105], [2.735, 1.589, 10.798], [9.079, 9.995, 8.784], [3.467, 5.588, 7.659], [7.79, 6.24, 5.458], [2.524, 7.428, 5.833], [0.857, 7.606, 7.771], [3.625, 1.691, 6.91], [9.263, 5.832, 6.041], [7.735, 2.457, 10.462], [3.357, 0.384, 11.725], [1.167, 4.652, 14.234], [5.089, 6.261, 14.136], [8.111, 4.744, 10.026], [1.061, 4.887, 8.008], [1.399, 7.386, 11.948], [0.24, 6.236, 8.401], [2.949, 3.075, 7.397], [9.174, 3.035, 8.138], [0.988, 7.881, 6.169], [6.106, 6.602, 15.304], [3.631, 2.952, 10.734], [4.939, 6.402, 5.51], [7.831, 2.153, 6.08], [10.116, 10.268, 13.796], [0.275, 6.305, 9.99], [4.55, 7.909, 7.59], [4.99, 2.304, 10.074], [6.599, 3.22, 8.138], [0.977, 0.293, 8.052], [2.572, 4.368, 8.271], [-0.086, 1.99, 11.906], [10.495, -0.003, 9.351], [0.514, 6.025, 11.597], [7.522, 9.105, 10.614], [10.41, 6.859, 5.448], [2.292, 9.665, 11.839], [3.802, 6.824, 6.625], [1.288, 2.38, 12.666], [9.294, 2.764, 6.514], [7.677, 6.688, 14.671], [5.089, 1.95, 6.242], [8.116, 3.772, 11.411], [3.016, 4.102, 9.763], [7.906, 3.385, 9.115], [-0.001, 1.222, 10.448], [3.947, 0.714, 8.143], [7.298, 4.358, 12.614], [9.305, 6.053, 7.665], [9.139, 10.062, 15.025], [6.349, 5.993, 7.62], [1.544, 4.832, 11.824], [2.101, 3.791, 13.066], [7.565, 9.588, 9.114], [6.233, 4.165, 5.683], [9.639, 3.413, 11.864], [6.339, 5.727, 6.013], [6.504, 0.295, 8.888], [5.044, 0.784, 9.408], [0.864, 8.903, 11.71], [2.498, 0.951, 5.998], [7.126, 8.416, 8.095], [6.422, 2.822, 6.551], [9.533, 4.225, 5.789], [6.069, 8.037, 16.049], [5.482, 7.107, 9.834], [9.651, 6.076, 12.407], [4.476, 10.284, 10.618], [5.906, 7.376, 8.325], [1.231, 3.002, 19.969], [8.504, 2.971, 20.018], [6.46, 6.806, 19.723], [8.364, 6.948, 23.726], [4.932, 8.174, 20.076], [1.36, 8.202, 22.141], [3.143, 9.414, 20.467], [1.364, 0.227, 22.336], [3.113, 9.614, 22.625], [4.863, 8.202, 22.143], [6.734, 5.239, 18.404], [-0.384, 5.798, 24.149], [3.113, 2.991, 24.096], [8.363, 5.475, 22.339], [-0.387, 8.238, 24.098], [4.861, 2.951, 22.14], [6.609, 2.99, 24.095], [6.612, 8.24, 24.101], [3.114, 0.551, 24.15], [7.505, 0.489, 16.963], [-0.225, 4.308, 16.502], [2.93, 2.123, 16.739], [3.113, 4.363, 22.625], [-0.387, 9.613, 22.627], [-0.388, 4.135, 20.57], [8.263, 9.087, 18.484], [-0.386, 2.99, 24.094], [6.612, 0.551, 24.154], [1.364, 2.953, 22.14], [1.412, 9.547, 18.361], [6.639, 3.976, 20.387], [3.114, 5.8, 24.152], [3.237, 10.096, 15.985], [8.362, 8.202, 22.143], [4.865, 0.226, 22.335], [-0.18, 5.917, 17.843], [5.294, 1.517, 18.873], [4.862, 5.477, 22.336], [3.009, 5.279, 16.546], [6.613, 9.613, 22.629], [8.07, 3.734, 18.177], [1.365, 6.947, 23.723], [4.693, 3.012, 20.012], [10.068, 9.105, 12.617], [6.759, 0.07, 18.778], [8.362, 0.226, 22.34], [-0.392, 6.948, 16.066], [4.864, 1.698, 23.723], [1.385, 4.273, 18.375], [8.363, 1.698, 23.725], [4.862, 6.948, 23.725], [6.611, 5.801, 24.149], [6.659, 9.338, 20.546], [3.019, 5.449, 18.584], [3.023, 4.289, 20.444], [-0.386, 0.55, 24.15], [1.364, 1.7, 23.723], [7.885, 1.192, 19.868], [-0.405, 9.21, 20.542], [1.346, 8.282, 19.839], [6.612, 4.364, 22.625], [2.892, 1.868, 19.821], [-0.386, 4.363, 22.624], [5.068, 9.327, 18.447], [-0.247, 2.132, 18.932], [4.817, 4.445, 18.569], [8.517, 7.919, 20.042], [1.366, 5.478, 22.333], [2.483, 1.028, 14.903], [3.109, 8.241, 24.095], [8.362, 2.952, 22.141], [1.803, 3.727, 16.124], [1.554, 6.918, 18.069], [6.203, 5.412, 16.441], [9.163, 2.017, 16.702], [9.301, 5.035, 14.501], [3.654, 3.642, 12.189], [8.2, 3.229, 15.127], [1.159, 10.152, 14.23], [3.361, 6.976, 19.784], [8.247, 8.466, 16.358], [9.631, 1.072, 12.966], [0.661, 1.929, 15.607], [3.789, 0.772, 13.199], [2.339, 7.716, 15.568], [5.524, 3.56, 14.423], [-0.3, 6.83, 19.742], [3.183, 7.81, 9.942], [3.251, 0.266, 18.203], [2.921, 3.115, 14.421], [7.085, 7.124, 11.926], [8.352, 6.506, 18.007]]}, "run_times": ["melt and quench of 2 cells with the learned potential PET-MAD, 64 runs (164 atoms): 2,105 to 6,146 s each on 4 vCPUs (AMD EPYC, Intel Xeon).", "r²SCAN relaxation, 128 runs (164 atoms): 163 to 2,644 s each on 16 vCPUs (AMD EPYC, Intel Xeon).", "HSE06 single point, 4 runs (164 atoms): 470 to 730 s each on 16 vCPUs (AMD EPYC, Intel Xeon)."]}